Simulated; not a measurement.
{"formula": "Rb2KUSe4", "space_group": "P2/m", "property": "magnetic ground state among collinear orders", "method": {"name": "r²SCAN+rVV10", "program": "dft", "known_error": "On compounds of Ce, Yb and the actinides in our tests, it told rightly whether a magnet has a net moment or is an antiferromagnet in 29 of 41, and gave moments to 30 of 43 that have no magnetic order. Its competing phases and elements may have used any of our builds. Put on one zero, their energies agreed within 0.13 meV per atom in nine of ten, but about one magnetic run in fifty ended in another state."}, "notes": ["The moments are spins alone, and a site's is that within a sphere whose radius is about 0.4 of its atom's shortest bond.", "A label such as Se1 counts that element's sites, in the structure's order.", "The values with spin–orbit coupling rest on a further run, with no atom moved and the spins started along c. All the others leave it out. A small change in an actinide's spin doesn't show that the coupling matters little.", "A partly filled 5f shell has several states in r²SCAN, and a calculation can end in one that is up to 0.1 eV per atom above the lowest, with another gap and another ranking of the magnetic orders.", "The moments on uranium are the spins alone, without the orbital moment, which opposes the spin and is usually as large or larger. The real moments on uranium, and their order, may be quite different, or they may vanish.", "r²SCAN puts the filled 5f levels of uranium too high and the empty ones too low, so the real gap may be much wider than r²SCAN's.", "With spin–orbit coupling a gap in r²SCAN+rVV10 is usually too narrow, so it needn't be nearer the real one than the gap without."], "caution": "Some of these results are doubtful; see the notes after them.", "structure": {"cell": {"a": 7.863, "b": 4.355, "c": 8.136, "beta": 107.76}, "sites": [["Rb", "1a", 0, 0, 0], ["Rb", "1e", 0.5, 0.5, 0], ["K", "1f", 0, 0.5, 0.5], ["U", "1g", 0.5, 0, 0.5], ["Se", "2m", 0.2873, 0, 0.7001], ["Se", "2n", 0.2996, 0.5, 0.3056]], "relaxed_in": "r²SCAN+rVV10", "starting_structure": "a calculated one from the Alexandria database"}, "values": {"magnetic_order": "antiferromagnetic", "kind_of_order_is_decided_in_this_method": true, "net_moment_μB_per_formula_unit": 0.0, "site_moments_μB": {"U": [1.33, -1.33], "Se1": [0.08, -0.08]}, "with_spin_orbit": {"sizes_of_spin_moments_μB": {"U": 1.2}}, "without_it_on_the_same_k_points": {"sizes_of_spin_moments_μB": {"U": 1.33}}, "list_of_orders": [{"order": "the ground state's order (spins opposed in all of the U–U pairs at 4.36 Å, none at 7.86 Å and none at 8.14 Å)", "energy_meV_per_magnetic_atom": -6.0}, {"order": "spins opposed in all of the U–U pairs at 4.36 Å, none at 7.86 Å and all at 8.14 Å", "energy_meV_per_magnetic_atom": -5.8}, {"order": "spins opposed in all of the U–U pairs at 4.36 Å, all at 7.86 Å and none at 8.14 Å", "energy_meV_per_magnetic_atom": -5.6}, {"order": "spins opposed in all of the U–U pairs at 4.36 Å, all at 7.86 Å and all at 8.14 Å", "energy_meV_per_magnetic_atom": -4.9}, {"order": "parallel spins", "energy_meV_per_magnetic_atom": 0}]}, "ground_state": {"method": "r²SCAN+rVV10", "program": "dft", "energy_above_hull_meV_per_atom": 25}, "notes_on_the_results": {"notes": ["By their coarse meshes of k-points, the list's energies can be several meV off.", "Spins are opposed in all of the U–U pairs at 4.36 Å. The spins form alternating (010) layers, 4.4 Å apart.", "This is the lowest state found from nine collinear starts. The list's distances and energies, per U, are from rougher runs with fewer k-points, on the structure relaxed from parallel spins. With the full k-points, and relaxed only where that promised a gain, this state lies 6.0 meV per U below parallel spins. Relaxing this order promised next to no gain, so its structure is the one to which the parallel start relaxed. The list leaves out further states, from −0.9 up."]}}